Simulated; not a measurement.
{"formula": "Sr3Fe2VO9", "space_group": "P-3m1", "property": "phonon spectrum", "method": {"name": "harmonic phonons by finite displacements in r²SCAN+U", "program": "Our DFT code for the forces and phonopy 4.13 for the interpolation, with our own scripts for the force constants and sums", "known_error": "In our tests of r²SCAN, 11 of 136 crystals with a measured structure had an imaginary mode, and in 7 crystals whose lowest mode was at 20i to 73i cm⁻¹, VASP's lay within 9 cm⁻¹ of it."}, "notes": ["The force constants are from frozen waves at 6 distinct wavevectors, on a superlattice that is at least 10 Å across.", "In its magnetic state the force constants repeat in a cell 2 times the primitive one, in which modes are counted.", "The electrons are smeared by 0.15 eV, which weakens any anomaly that comes from the Fermi surface.", "The modes are counted in a larger cell than the crystal's primitive one, and each wave holds several of the crystal's own. So Γ, the zone's boundary and a wave that doubles the cell are here the larger cell's, and no frequency counts as the crystal's value at one of those.", "r²SCAN can invent an imaginary mode in a magnetic metal: in our test it gave a stable ferromagnet (hcp Co) a large one, in two programs.", "The k-points can move a metal's low modes far: in our tests a denser mesh raised one by half in one metal, and made a large imaginary one real in another.", "A negative frequency is an imaginary one.", "Wavevectors q are in the reciprocal axes of the conventional cell.", "The remaining notes are on the crystal's structure and ground state.", "r²SCAN+U can choose the wrong magnetic order, or give one to a crystal that really has none."], "caution": "Some of these results are doubtful; see the notes after them.", "values": {"has_imaginary_modes": true, "most_imaginary_frequency_cm-1": -72, "most_imaginary_at": "Γ, in the larger cell", "highest_frequency_cm-1": 787, "dispersion_in_the_larger_cell_cm-1": {"(ζ, 0, 0)": {"ζ = 0": [-72, 0, 0, 0, 61, 74, 87, 96, 109, 112, 112, 114, 116, 119, 121, 121, 124, 127, 127, 128, 134, 137, 141, 143, 149, 151, 153, 154, 157, 158, 162, 165, 174, 182, 195, 198, 199, 201, 213, 219, 234, 241, 258, 259, 262, 263, 292, 294, 296, 297, 299, 312, 314, 318, 321, 326, 326, 330, 342, 353, 363, 373, 377, 389, 395, 401, 413, 413, 423, 435, 439, 446, 451, 458, 465, 472, 472, 483, 504, 516, 536, 536, 541, 558, 563, 600, 614, 682, 767, 787], "ζ = 1/4*": [55, 62, 76, 84, 87, 89, 100, 104, 107, 111, 113, 114, 120, 121, 123, 126, 127, 130, 133, 139, 145, 156, 159, 160, 162, 165, 171, 173, 174, 176, 186, 194, 198, 201, 207, 217, 219, 226, 232, 237, 242, 243, 247, 249, 258, 264, 274, 275, 283, 288, 291, 296, 303, 307, 317, 323, 331, 339, 345, 351, 354, 366, 375, 384, 396, 403, 409, 416, 422, 428, 439, 449, 455, 461, 464, 478, 484, 492, 501, 509, 519, 533, 539, 548, 561, 597, 608, 673, 768, 778], "ζ = 1/2": [-61, 73, 74, 83, 84, 95, 105, 108, 108, 110, 112, 112, 113, 114, 117, 117, 123, 127, 130, 133, 142, 145, 158, 161, 164, 164, 177, 184, 185, 190, 194, 195, 203, 207, 216, 217, 218, 227, 233, 236, 242, 252, 265, 265, 271, 277, 284, 291, 295, 298, 299, 302, 307, 309, 311, 326, 332, 333, 339, 343, 349, 368, 370, 379, 392, 399, 411, 413, 427, 441, 449, 449, 467, 470, 478, 488, 489, 500, 506, 509, 519, 520, 532, 536, 539, 593, 599, 663, 767, 768]}, "(ζ, ζ, 0)": {"ζ = 0": [-72, 0, 0, 0, 61, 74, 87, 96, 109, 112, 112, 114, 116, 119, 121, 121, 124, 127, 127, 128, 134, 137, 141, 143, 149, 151, 153, 154, 157, 158, 162, 165, 174, 182, 195, 198, 199, 201, 213, 219, 234, 241, 258, 259, 262, 263, 292, 294, 296, 297, 299, 312, 314, 318, 321, 326, 326, 330, 342, 353, 363, 373, 377, 389, 395, 401, 413, 413, 423, 435, 439, 446, 451, 458, 465, 472, 472, 483, 504, 516, 536, 536, 541, 558, 563, 600, 614, 682, 767, 787], "ζ = 1/3*": [62, 68, 85, 91, 96, 100, 104, 106, 106, 108, 110, 111, 114, 117, 118, 121, 125, 128, 132, 135, 137, 138, 145, 149, 149, 161, 162, 163, 165, 174, 192, 207, 207, 212, 220, 226, 227, 236, 243, 246, 253, 253, 259, 262, 269, 275, 276, 279, 279, 298, 304, 304, 313, 318, 320, 327, 331, 336, 339, 346, 351, 352, 363, 377, 393, 398, 416, 423, 427, 428, 444, 449, 455, 459, 462, 483, 493, 497, 499, 521, 522, 531, 534, 544, 553, 585, 614, 665, 766, 773], "ζ = 1/2": [-61, 73, 74, 83, 84, 95, 105, 108, 108, 110, 112, 112, 113, 114, 117, 117, 123, 127, 130, 133, 142, 145, 158, 161, 164, 164, 177, 184, 185, 190, 194, 195, 203, 207, 216, 217, 218, 227, 233, 236, 242, 252, 265, 265, 271, 277, 284, 291, 295, 298, 299, 302, 307, 309, 311, 326, 332, 333, 339, 343, 349, 368, 370, 379, 392, 399, 411, 413, 427, 441, 449, 449, 467, 470, 478, 488, 489, 500, 506, 509, 519, 520, 532, 536, 539, 593, 599, 663, 767, 768]}, "(0, 0, ζ)": {"ζ = 0": [-72, 0, 0, 0, 61, 74, 87, 96, 109, 112, 112, 114, 116, 119, 121, 121, 124, 127, 127, 128, 134, 137, 141, 143, 149, 151, 153, 154, 157, 158, 162, 165, 174, 182, 195, 198, 199, 201, 213, 219, 234, 241, 258, 259, 262, 263, 292, 294, 296, 297, 299, 312, 314, 318, 321, 326, 326, 330, 342, 353, 363, 373, 377, 389, 395, 401, 413, 413, 423, 435, 439, 446, 451, 458, 465, 472, 472, 483, 504, 516, 536, 536, 541, 558, 563, 600, 614, 682, 767, 787], "ζ = 1/4*": [31, 45, 46, 71, 74, 76, 81, 84, 92, 98, 101, 101, 109, 110, 111, 113, 113, 115, 115, 127, 133, 136, 140, 141, 146, 148, 161, 163, 163, 168, 177, 188, 189, 195, 199, 203, 216, 227, 237, 242, 244, 254, 258, 261, 266, 272, 272, 278, 282, 285, 289, 290, 299, 314, 321, 329, 331, 338, 348, 356, 363, 369, 377, 384, 392, 404, 409, 426, 429, 435, 439, 440, 443, 449, 466, 476, 492, 496, 501, 512, 529, 536, 548, 553, 561, 601, 617, 675, 767, 787], "ζ = 1/2": [-20, -14, 35, 67, 72, 76, 79, 82, 84, 86, 96, 99, 109, 109, 111, 113, 117, 117, 119, 129, 132, 138, 143, 144, 144, 157, 166, 178, 178, 184, 193, 202, 208, 208, 208, 216, 218, 218, 224, 227, 233, 235, 236, 254, 263, 266, 280, 280, 289, 298, 307, 308, 309, 321, 323, 325, 334, 336, 341, 343, 358, 373, 382, 386, 390, 408, 411, 426, 426, 429, 432, 441, 441, 459, 465, 485, 498, 500, 507, 513, 518, 535, 542, 544, 565, 600, 622, 668, 767, 786]}}, "density_of_states": {"bin_width_cm-1": 40, "percent_of_modes": [0, 3, 13, 11, 9, 8, 8, 8, 7, 5, 6, 5, 5, 5, 2, 1, 1, 0, 0, 2], "percent_imaginary": 0.2}, "mean_frequency_cm-1": null, "zero_point_energy_meV_per_atom": null, "vibrational_entropy_J_per_K_mol_atoms": null, "isochoric_heat_capacity_J_per_K_mol_atoms": null}, "structure": {"cell": {"a": 5.469, "c": 6.717}, "sites": [["Sr", "1a", 0, 0, 0], ["Sr", "2d", "1/3", "2/3", 0.3312], ["Fe", "2d", "1/3", "2/3", 0.8363], ["V", "1b", 0, 0, 0.5], ["O", "3e", 0.5, 0, 0], ["O", "6i", 0.1624, 0.8376, 0.6606]], "relaxed_in": "r²SCAN+U (U = 2.5 eV on Fe and 1 eV on V)", "starting_structure": "a calculated one from the Alexandria database"}, "ground_state": {"method": "r²SCAN+U", "program": "our DFT code", "energy_above_hull_meV_per_atom": 53, "magnetic_order": "antiferromagnetic"}, "notes_on_the_results": {"notes": ["The imaginary modes weren't calculated again with more k-points, although too few can make one where the bands are steep.", "There are imaginary modes at 3 of the 6 wavevectors that were calculated. The lowest calculated mode is 72i cm⁻¹ at Γ. It has 70% of its kinetic energy on O, 10% on V and 10% on Sr, and moves the atoms mostly perpendicular to c. O moves furthest. So the crystal, as calculated, would distort at 0 K, unless zero-point motion prevents it. Heat can make such a structure stable, which harmonic phonons can't show.", "At Γ the optical modes are at 72i, 61, 74, 87, 96, 109, 112, 112, 114, 116, 119, 121, 121, 124, 127, 127, 128, 134, 137, 141, 143, 149, 151, 153, 154, 157, 158, 162, 165, 174, 182, 195, 198, 199, 201, 213, 219, 234, 241, 258, 259, 262, 263, 292, 294, 296, 297, 299, 312, 314, 318, 321, 326, 326, 330, 342, 353, 363, 373, 377, 389, 395, 401, 413, 413, 423, 435, 439, 446, 451, 457, 465, 472, 472, 483, 504, 516, 536, 536, 541, 558, 563, 600, 614, 682, 767 and 787 cm⁻¹.", "On the zone's boundary, where a wave doubles the cell, the lowest mode at each point is 61i cm⁻¹ at q = (1/2, 0, 0), 20i cm⁻¹ at q = (0, 0, 1/2), 36 cm⁻¹ at q = (1/4, 1/4, 1/4), 49 cm⁻¹ at q = (1/4, 0, 1/4) and 59 cm⁻¹ at q = (0, 1/4, 1/4).", "The sums over the modes don't count as values, since they need every mode to be real. With every imaginary mode, which is 0.2% of all, taken as a real one of the same size, the sums over the zone give a mean frequency of 294 cm⁻¹, a zero-point energy of 54.7 meV per atom, and at 298 K an entropy of 23.2 and a heat capacity of 20.6 J/(K·mol of atoms). The lowest gap in the spectrum runs from 569 to 583 cm⁻¹.", "It's calculated as a metal, without LO–TO splitting, so if the real crystal has a gap, the top of each band of modes may be too low.", "The forces are those of its calculated antiferromagnetic order at 0 K.", "The dispersion's lines are in the reciprocal axes of the conventional cell, and run from Γ up to the wave that doubles the cell in which modes are counted, so each point also has the modes that are folded onto it. A point with * is interpolated, which is least sure for the lowest branches, and can make a real mode imaginary. The moments make some equivalent directions unlike. Each line is only one of those, and its indices don't say which.", "The remaining notes are on the crystal's structure and ground state.", "In its magnetic order, a distortion strains the crystal by up to 0.8% and shifts atoms by up to 0.06 Å, which is averaged out in the structure that is given.", "The crystal comes out as a metal with its U, which suits insulators: a U favours moments, and an order of charges or orbitals that would open a gap can be missed."]}, "run_times": {"this_property": ["Our DFT code, r²SCAN+U single point, 238 runs (spin-polarised): from 2.4 min (60 atoms, 64 k-points) to 13 min (120 atoms, 32 k-points) on 16 vCPUs, summing to 23 h.", "phonopy, phonon spectrum and thermal properties from given force constants (30 atoms): 5 s on 4 vCPUs (AMD EPYC).", "phonopy, phonon density of states from given force constants (30 atoms): 2 s on 4 vCPUs (AMD EPYC).", "phonopy, phonon dispersion from given force constants (30 atoms): 2 s on 4 vCPUs (AMD EPYC).", "Together these used 368 vCPU-hours."]}}